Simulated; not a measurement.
{"formula": "Ag2Ga2TeS3", "space_group": "C2", "property": "piezoelectric response", "method": {"name": "r²SCAN, from the Berry phases and stresses of strained cells, the Born charges and the vibrations at Γ, at 0 K", "program": "dft", "known_error": "In our tests of r²SCAN on three crystals like wurtzite, d₃₃ was 2 to 20% from the measured one, and a soft crystal's coefficients, or those whose electrons' and atoms' parts largely cancel, can be much further off."}, "notes": ["The coefficients are the independent ones of one domain, in Voigt's notation, with x along a and y in the plane of a and b. e is for a held strain, and d for a free crystal.", "The values leave out spin–orbit coupling.", "The remaining notes are on the crystal's structure and ground state.", "r²SCAN puts Cu's and Ag's filled d levels too high, so such a compound's gap is typically 0.6 to 1.1 eV too narrow, and can close."], "structure": {"cell": {"a": 12.124, "b": 5.797, "c": 6.044, "beta": 117.53}, "sites": [["Ag", "4c", 0.143, 0, 0.8735], ["Ga", "4c", 0.1292, 0.4557, 0.3928], ["Te", "2a", 0, 0.703, 0], ["S", "2b", 0, 0.2462, 0.5], ["S", "4c", 0.2492, 0.7123, 0.7033]], "relaxed_in": "r²SCAN", "starting_structure": "a calculated one, made by putting other elements into a structure from the Materials Project or the Crystallography Open Database and relaxing it with the learned potential PET-OMat"}, "values": {"largest_longitudinal_e_C_per_m2": 0.3, "largest_longitudinal_d_pC_per_N": 6.1, "largest_shear_d_pC_per_N": 14.4, "size_of_hydrostatic_d_pC_per_N": 1.8, "largest_longitudinal_g_mV_m_per_N": 67.0, "largest_thickness_coupling_k2_percent": 1.1, "largest_shear_thickness_coupling_k2_percent": 3.6, "largest_clamped_film_e31f_C_per_m2": 0.35, "largest_harvesting_figure_GPa": 1.3, "e_C_per_m2": {"e14": -0.1, "e16": -0.2, "e21": -0.32, "e22": -0.08, "e23": 0.16, "e25": 0.11, "e34": 0.14, "e36": 0.14}, "d_pC_per_N": {"d14": -5.8, "d16": -9.0, "d21": -6.6, "d22": -0.4, "d23": 5.2, "d25": 1.3, "d34": 7.4, "d36": 6.6}, "elastic_constants_GPa": {"C11": 79.7, "C12": 48.7, "C13": 46.0, "C22": 73.4, "C23": 51.6, "C33": 92.7, "C44": 22.8, "C55": 17.1, "C66": 25.3, "C15": -9.6, "C25": 0.6, "C35": 4.7, "C46": -3.8}}, "ground_state": {"method": "r²SCAN", "program": "dft", "energy_above_hull_meV_per_atom": 25, "magnetic_order": "none"}, "notes_on_the_results": {"notes": ["The longitudinal e is largest in size along (x, y, z) = (0.79, 0.61, −0.10), at −0.30 C/m². Of that, +0.65 comes from the electrons with the atoms held, and −0.95 from the atoms' shifts.", "A plate's most nearly longitudinal thickness vibration has a coupling k² of up to 1.1%, with the plate's normal along (x, y, z) = (0.79, 0.61, −0.05). Along it, the static permittivity with the cell held is 9.9, and the stiffness against stretching is 89 GPa. A shear thickness vibration's k² is up to 3.6%, with the normal along (x, y, z) = (−0.45, 0.71, 0.53). Its motion is along (x, y, z) = (0.83, 0.19, 0.53), with an e of 0.27 C/m² in size and a stiffness at zero field of 21.7 GPa. The static permittivity along that normal is 10.0.", "In a film that its substrate holds in the plane, the transverse coefficient e₃₁,f, which is the charge on its faces for a stretch in the plane, is up to 0.35 C/m² in size, with the film's normal along (x, y, z) = (−0.87, 0.48, 0.11). With that normal, e₃₁,f is +0.35 C/m² for a stretch along (x, y, z) = (0.40, 0.56, 0.73), against +0.13 for one across that. Of the +0.35, −0.44 comes from the electrons with the atoms held, and +0.79 from the atoms' shifts. The harvesting figure e₃₁,f²/ε is up to 1.3 GPa, with the normal along (x, y, z) = (−0.87, 0.48, 0.12), where the film's relative permittivity is 10.0.", "In size, the largest longitudinal d is 6.1 pC/N, along (x, y, z) = (0.81, 0.58, −0.03). The largest voltage coefficient g of a plate with electrodes on its faces, which is d over the free crystal's permittivity, both along its normal, is 67.0 mV m/N, along (x, y, z) = (0.81, 0.58, −0.03). The largest shear coefficient of any cut is 14.4 pC/N in size, with the field along (x, y, z) = (−0.69, 0.00, 0.73), and the shear in the plane normal to the field. The hydrostatic coefficient, which is the polarisation that an equal pressure on all sides gives, is 1.8 pC/N in size. For a field along the polar axis, in whichever sense gives the larger result, the least of the three principal strain coefficients is −5.2 pC/N."]}, "run_times": {"this_property": ["r²SCAN DFPT Γ-point phonons, permittivity and Born charges with their ground state (8 atoms, 120 k-points, 8×8×8 k-mesh for the density and further k-points of its own for the field's response): 99 s on 16 vCPUs (AMD EPYC).", "r²SCAN single point with Berry-phase polarisation, 6 runs (8 atoms, 6×6×6 k-mesh): 35 s to 1.7 min each on 4 vCPUs, summing to 5.0 min.", "r²SCAN single point with Berry-phase polarisation, 3 runs (8 atoms, 6×6×6 k-mesh): 22 to 44 s each on 16 vCPUs (AMD EPYC), summing to 1.8 min.", "Together these used 76 vCPU-minutes."]}}